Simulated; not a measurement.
{"material": "amorphous SiO₂/largely crystalline HfO₂ with an oxide layer of 75% Ta and 25% Nb", "family": "dipole layers between amorphous silica and largely crystalline hafnia", "design": {"dopant": "Ta", "codopant": "Nb", "share": 25}, "added_cations_1e14_per_cm2": {"Nb": 1.81, "Ta": 5.44}, "method": "Learned potentials made this structure. NEP89 quenched the two films, and PET-MAD relaxed them, and then, with every mass set to 25 u, melted the middle of the stack at 5000 K, held it at 3200 K for 4.5 ps, cooled it to 1400 K in 9 ps and then to 100 K, and relaxed it. r²SCAN at 500 eV (PAW, Γ point, dipole correction) then relaxed it for up to 12 steps, towards 0.12 eV/Å. Atoms tagged 0 stayed where the potentials put them, and those tagged 2 moved as one body. The undoped stacks' and crystalline oxides' values were calculated beforehand in the DFT code, with the same PAW files. A threshold shift is the vacuum step of a blank, which is the same stack with a layer of HfO₂, less this stack's.", "check_against_measurements": "This method missed its check: for six elements, differences between mean shifts were 0.32 V off, where 0.25 was allowed and predicting no change gives 0.44. That supports a large change's direction, and not its size. The other quantities are unchecked. No measured shift was compared for Nb.", "limits": "There is no silicon channel, gate metal or fixed charge, and the layer was put at the interface by hand. The potentials have no explicit long-range electrostatics. PET-MAD's energies favour large dipoles more than r²SCAN's do, so it probably exaggerates differences between layers. The slab's free faces can set its gap. The melt's height is fixed by an assumed volume for each oxide, which the added thickness mostly repeats.", "note": "This is one small glass. Its step scatters from glass to glass by 0.6 to 1.2 V, depending on the layer, so only the mean of many is a prediction. A state's shares are as the DFT code divides it among the atoms, and another division would give other shares.", "zero_of_the_shifts": "The blank only adds HfO₂ to HfO₂, which should shift nothing, yet its vacuum step lies 0.26 ± 0.05 V from that of the stack with no layer, for an unknown cause. So the zero of these shifts is unsure by about that much, and those from the blank were mostly more negative than the measured ones. This layer's mean shift is negative from the blank and positive from the stack with no layer, so the calculation doesn't show which way it moves a threshold.", "threshold_shift_of_all_cells_V": {"mean": -0.196, "standard_error": 0.076, "cells": 127, "mean_from_the_stack_with_no_layer": 0.067}, "r2SCAN": {"vacuum_step_hafnia_less_silica_eV": -0.857, "slab_gap_eV": 3.243, "highest_filled_state_shares": {"O": 0.94, "Si": 0.0, "Hf": 0.06, "Nb": 0.0, "Ta": 0.0}, "lowest_empty_state_shares": {"O": 0.33, "Si": 0.01, "Hf": 0.01, "Nb": 0.37, "Ta": 0.28}, "threshold_shift_V": -0.111, "largest_force_left_eV_per_angstrom": 0.074, "dopants": {"Nb": {"effective_coordination_number": 4.12, "oxygen_bond_angstrom": 1.873, "share_of_its_oxygens_on_Si": 0.33, "share_of_its_oxygens_on_Hf": 0.0}, "Ta": {"effective_coordination_number": 5.0, "oxygen_bond_angstrom": 1.944, "share_of_its_oxygens_on_Si": 0.2, "share_of_its_oxygens_on_Hf": 0.44}}, "Si_O_Si_bridges": 43, "oxygens_on_one_Si": 10, "O_O_bonds": 0}, "structure_from_the_learned_potentials": {"cell_angstrom": [10.5, 10.5, 30.0], "elements": "O O O Si O O Si O O Si Si Si O O Si Si O Si O Si O Si Si Si O O Si O Si O O O Si Si O O Si O O Si O O Si O O O O O O O O O O Si O Si Si O O Si O O O O O O O O Si O O O O Hf Hf O O O O O O O O Hf Hf O O Hf O O O Hf O O O O Hf Hf O O O O Hf O Hf O O O Hf O Hf Hf O O O O O Hf Hf Hf O O O Hf Hf O O Hf O Hf O O O Hf O Hf O O O O Hf O Hf O O O Nb Ta O O Ta Ta Ta Nb O O O O O O O O O Ta O O O O O Ta O O", "tags": "0110111100111100010000100000110111010111101111010000110011100111100010102121122122212112121111111122221112222122121112211221221112222211211222111111111111111111111111111111", "positions_angstrom": [[9.99, 1.163, 5.414], [6.745, 1.056, 11.17], [3.285, 8.512, 13.049], [6.334, 0.602, 7.204], [10.225, 8.218, 9.36], [7.92, 5.486, 13.065], [4.954, 2.891, 17.24], [0.032, 9.192, 11.653], [8.33, 4.993, 7.907], [7.31, 4.896, 9.171], [10.365, 1.773, 9.335], [5.188, 7.044, 9.647], [8.191, 9.486, 10.557], [0.368, 2.896, 10.394], [10.016, 8.405, 7.795], [2.273, 7.023, 7.024], [2.165, 5.665, 6.126], [8.683, 5.509, 11.646], [5.89, 4.426, 8.49], [10.462, 2.546, 6.204], [2.137, 4.033, 8.196], [7.879, 7.685, 5.981], [2.245, 4.625, 13.96], [8.198, 4.75, 6.29], [9.816, 9.944, 7.294], [5.176, 10.099, 6.652], [4.969, 8.501, 6.874], [7.59, 0.715, 6.186], [4.383, 2.738, 14.327], [6.705, 6.438, 9.562], [8.616, 7.689, 7.419], [3.774, 4.137, 13.799], [0.866, 4.038, 11.394], [9.414, 8.459, 10.736], [2.608, 6.528, 8.549], [8.019, 4.48, 10.546], [9.007, 10.452, 5.969], [1.541, 3.596, 12.824], [4.289, 5.642, 9.858], [7.659, 0.4, 10.002], [5.354, 2.036, 13.239], [3.49, 7.952, 6.43], [3.824, 9.023, 11.618], [8.836, 7.056, 11.23], [8.812, 1.487, 9.678], [6.495, 10.156, 13.502], [8.546, 9.016, 5.217], [10.163, 4.959, 11.888], [6.987, 0.029, 8.569], [0.841, 7.789, 7.074], [8.214, 6.169, 5.447], [1.482, 3.083, 5.843], [4.838, 7.942, 10.968], [5.808, 0.686, 12.452], [6.249, 7.796, 6.136], [5.566, 3.624, 7.092], [2.811, 5.161, 9.317], [3.044, 1.758, 14.544], [0.734, 0.448, 9.686], [2.477, 4.132, 6.611], [10.492, 2.224, 7.786], [6.108, 8.957, 17.198], [4.51, 10.469, 11.824], [2.514, 9.348, 10.71], [2.249, 6.204, 13.684], [5.664, 2.043, 7.404], [4.088, 3.887, 6.463], [4.992, 8.235, 8.463], [1.177, 10.183, 11.05], [6.736, 4.058, 6.043], [1.97, 4.926, 10.65], [9.41, 3.754, 5.86], [3.572, 0.346, 22.769], [8.919, 0.562, 20.595], [2.16, 5.603, 23.254], [1.48, 4.374, 15.378], [2.537, 8.949, 20.912], [8.781, 2.105, 24.733], [8.782, 9.1, 24.734], [2.316, 5.703, 21.176], [1.045, 0.354, 22.968], [6.296, 3.855, 22.969], [0.723, 9.104, 24.78], [4.626, 6.152, 17.654], [10.076, 0.353, 24.361], [8.309, 10.027, 15.862], [2.91, 6.629, 18.864], [2.161, 9.103, 23.254], [3.871, 6.577, 15.882], [8.782, 5.605, 24.736], [5.256, 0.007, 18.989], [8.549, 3.881, 20.637], [4.828, 2.166, 20.616], [8.041, 4.407, 18.778], [7.672, 5.68, 21.198], [0.844, 2.431, 17.432], [3.963, 7.203, 20.689], [4.214, 10.307, 17.302], [8.824, 7.348, 22.776], [3.531, 9.101, 24.727], [8.824, 0.349, 22.778], [0.722, 2.104, 24.782], [1.504, 9.124, 19.092], [5.18, 9.025, 20.945], [1.206, 5.61, 19.421], [6.297, 0.356, 22.968], [3.571, 3.85, 22.77], [1.043, 3.853, 22.966], [4.824, 7.353, 24.355], [10.083, 5.294, 20.614], [7.412, 9.104, 23.261], [2.159, 2.104, 23.253], [8.02, 9.101, 20.922], [5.97, 2.104, 24.782], [4.856, 5.425, 20.793], [2.135, 3.802, 19.351], [9.93, 2.428, 20.118], [4.824, 0.352, 24.354], [10.076, 3.853, 24.36], [1.266, 1.932, 19.415], [4.353, 9.233, 15.303], [1.046, 7.353, 22.968], [6.297, 7.355, 22.97], [3.763, 3.811, 20.672], [4.824, 3.853, 24.355], [5.971, 5.603, 24.783], [9.051, 7.396, 16.466], [6.512, 8.936, 19.328], [5.155, 3.23, 15.657], [7.411, 2.104, 23.26], [3.529, 2.102, 24.724], [3.531, 5.605, 24.725], [0.724, 5.602, 24.78], [10.076, 7.352, 24.36], [6.048, 0.692, 16.007], [9.059, 7.114, 20.707], [3.573, 7.349, 22.769], [2.316, 2.02, 21.179], [2.852, 8.955, 17.605], [8.821, 3.852, 22.778], [7.411, 5.604, 23.262], [5.971, 9.106, 24.782], [4.028, 0.352, 20.672], [5.328, 7.349, 19.089], [1.352, 0.823, 12.21], [0.244, 0.055, 19.957], [1.238, 1.395, 14.01], [7.61, 1.123, 17.115], [6.816, 7.589, 14.727], [6.402, 2.398, 17.823], [6.283, 9.358, 15.265], [10.05, 8.982, 15.87], [10.459, 3.619, 16.356], [8.374, 6.55, 14.604], [6.578, 5.918, 16.988], [9.527, 7.793, 14.046], [3.822, 1.758, 17.273], [4.52, 4.211, 18.096], [8.862, 2.366, 16.653], [8.87, 4.985, 15.762], [8.073, 7.284, 18.941], [2.667, 0.437, 19.124], [10.448, 5.056, 17.752], [8.298, 5.833, 17.622], [7.657, 2.084, 21.152], [0.115, 9.463, 17.505], [7.987, 0.206, 18.767], [0.564, 10.407, 14.807], [1.294, 8.057, 15.474], [2.914, 7.696, 14.731], [10.432, 2.524, 14.61], [0.315, 7.541, 19.678]]}, "structure_after_r2SCAN": {"cell_angstrom": [10.5, 10.5, 30.0], "elements": "O O O Si O O Si O O Si Si Si O O Si Si O Si O Si O Si Si Si O O Si O Si O O O Si Si O O Si O O Si O O Si O O O O O O O O O O Si O Si Si O O Si O O O O O O O O Si O O O O Hf Hf O O O O O O O O Hf Hf O O Hf O O O Hf O O O O Hf Hf O O O O Hf O Hf O O O Hf O Hf Hf O O O O O Hf Hf Hf O O O Hf Hf O O Hf O Hf O O O Hf O Hf O O O O Hf O Hf O O O Nb Ta O O Ta Ta Ta Nb O O O O O O O O O Ta O O O O O Ta O O", "tags": "0110111100111100010000100000110111010111101111010000110011100111100010102121122122212112121111111122221112222122121112211221221112222211211222111111111111111111111111111111", "positions_angstrom": [[9.99, 1.163, 5.414], [6.84, 0.847, 11.203], [3.34, 8.323, 13.108], [6.334, 0.602, 7.204], [10.253, 8.108, 9.339], [8.071, 5.19, 13.075], [5.285, 2.45, 17.293], [0.033, 9.099, 11.611], [8.33, 4.993, 7.907], [7.31, 4.896, 9.171], [10.453, 1.655, 9.315], [5.218, 7.025, 9.63], [8.188, 9.287, 10.459], [0.51, 2.747, 10.37], [10.016, 8.405, 7.795], [2.273, 7.023, 7.024], [2.165, 5.665, 6.126], [8.779, 5.339, 11.637], [5.89, 4.426, 8.49], [10.462, 2.546, 6.204], [2.137, 4.033, 8.196], [7.879, 7.685, 5.981], [2.488, 4.308, 13.93], [8.198, 4.75, 6.29], [9.816, 9.944, 7.294], [5.176, 10.099, 6.652], [4.969, 8.501, 6.874], [7.59, 0.715, 6.186], [4.6, 2.387, 14.392], [6.739, 6.434, 9.551], [8.616, 7.689, 7.419], [3.995, 3.754, 13.795], [0.996, 3.888, 11.379], [9.434, 8.31, 10.718], [2.608, 6.528, 8.549], [8.031, 4.405, 10.51], [9.007, 10.452, 5.969], [1.699, 3.42, 12.77], [4.315, 5.631, 9.808], [7.726, 0.258, 9.991], [5.634, 1.724, 13.353], [3.49, 7.952, 6.43], [3.862, 8.869, 11.685], [8.906, 6.903, 11.262], [8.924, 1.309, 9.714], [6.674, 9.785, 13.449], [8.546, 9.016, 5.217], [10.257, 4.781, 11.827], [6.987, 0.029, 8.569], [0.841, 7.789, 7.074], [8.214, 6.169, 5.447], [1.482, 3.083, 5.843], [4.905, 7.851, 10.992], [5.961, 0.395, 12.493], [6.249, 7.796, 6.136], [5.566, 3.624, 7.092], [2.83, 5.152, 9.302], [3.284, 1.376, 14.578], [0.842, 0.317, 9.628], [2.477, 4.132, 6.611], [10.492, 2.224, 7.786], [6.407, 8.544, 17.182], [4.574, 10.3, 11.918], [2.568, 9.159, 10.736], [2.572, 5.887, 13.672], [5.664, 2.043, 7.404], [4.088, 3.887, 6.463], [4.992, 8.235, 8.463], [1.232, 10.024, 11.002], [6.736, 4.058, 6.043], [2.054, 4.845, 10.65], [9.41, 3.754, 5.86], [3.98, -0.214, 22.76], [9.314, 0.014, 20.581], [2.568, 5.043, 23.245], [1.751, 4.016, 15.357], [2.915, 8.416, 20.904], [9.189, 1.544, 24.724], [9.19, 8.54, 24.726], [2.712, 5.152, 21.164], [1.453, -0.206, 22.959], [6.704, 3.295, 22.96], [1.131, 8.544, 24.771], [4.966, 5.694, 17.607], [10.484, -0.207, 24.352], [8.617, 9.581, 15.847], [3.278, 6.106, 18.861], [2.569, 8.543, 23.245], [4.214, 6.178, 15.842], [9.19, 5.045, 24.727], [5.611, -0.489, 19.019], [8.944, 3.332, 20.624], [5.207, 1.639, 20.638], [8.39, 3.898, 18.782], [8.07, 5.124, 21.19], [1.242, 1.974, 17.377], [4.362, 6.664, 20.682], [4.543, 9.833, 17.345], [9.232, 6.788, 22.767], [3.939, 8.541, 24.718], [9.232, -0.212, 22.768], [1.13, 1.544, 24.772], [1.872, 8.572, 19.089], [5.564, 8.483, 20.94], [1.584, 5.073, 19.428], [6.705, -0.204, 22.959], [3.979, 3.29, 22.762], [1.451, 3.293, 22.957], [5.232, 6.793, 24.346], [10.474, 4.744, 20.618], [7.82, 8.544, 23.252], [2.567, 1.544, 23.244], [8.4, 8.559, 20.912], [6.378, 1.543, 24.773], [5.254, 4.906, 20.837], [2.5, 3.266, 19.349], [10.301, 1.881, 20.033], [5.232, -0.208, 24.345], [10.484, 3.292, 24.351], [1.651, 1.404, 19.37], [4.652, 8.853, 15.303], [1.454, 6.792, 22.958], [6.705, 6.795, 22.961], [4.163, 3.296, 20.652], [5.232, 3.293, 24.346], [6.379, 5.043, 24.774], [9.354, 6.955, 16.513], [6.867, 8.433, 19.322], [5.368, 2.883, 15.723], [7.819, 1.544, 23.251], [3.937, 1.541, 24.715], [3.939, 5.044, 24.716], [1.132, 5.042, 24.771], [10.484, 6.792, 24.351], [6.391, 0.298, 16.004], [9.433, 6.566, 20.708], [3.981, 6.789, 22.76], [2.702, 1.452, 21.144], [3.238, 8.402, 17.6], [9.229, 3.292, 22.768], [7.819, 5.044, 23.253], [6.379, 8.545, 24.773], [4.376, -0.162, 20.67], [5.707, 6.827, 19.055], [1.484, 0.622, 12.185], [0.646, -0.483, 19.975], [1.494, 0.954, 14.034], [7.949, 0.658, 17.138], [7.122, 7.222, 14.759], [6.747, 1.947, 17.833], [6.586, 8.991, 15.229], [10.351, 8.511, 15.902], [10.8, 3.169, 16.36], [8.638, 6.112, 14.655], [6.928, 5.432, 16.942], [9.838, 7.298, 14.08], [4.173, 1.304, 17.341], [4.882, 3.768, 18.175], [9.22, 1.893, 16.705], [9.206, 4.532, 15.757], [8.422, 6.747, 18.957], [3.038, -0.113, 19.075], [10.777, 4.578, 17.766], [8.631, 5.325, 17.637], [8.069, 1.536, 21.149], [0.47, 9.006, 17.516], [8.334, -0.3, 18.771], [0.843, 9.94, 14.796], [1.584, 7.587, 15.552], [3.205, 7.345, 14.77], [10.722, 2.11, 14.603], [0.684, 7.001, 19.677]]}, "run_times": ["melt and quench of 2 cells with the learned potential PET-MAD, 64 runs (172 atoms): 3,466 to 6,627 s each on 4 vCPUs (AMD EPYC, Intel Xeon).", "r²SCAN relaxation, 128 runs (172 atoms): 137 to 808 s each on 16 vCPUs (AMD EPYC, Intel Xeon).", "HSE06 single point, 4 runs (172 atoms): 474 to 618 s each on 16 vCPUs (AMD EPYC)."]}